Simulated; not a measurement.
{"formula": "Hg3AsS4Br", "space_group": "P6_3mc", "property": "the gap in a hybrid whose share of exact exchange follows the crystal's screening", "method": {"name": "a dielectric-dependent hybrid, starting from the crystal as relaxed in r²SCAN", "program": "dft", "run_in": "DD-r²SCANH with spin–orbit coupling", "in_general": "DD-r²SCANH is r²SCAN with a share 1/ε∞ of exact exchange at every range. Elements beyond Ni bring spin–orbit coupling, except beside some lanthanides. Zero-point motion, narrowing wide gaps by up to 1 eV, is omitted. Allowing for both, over 39 solids (Riemelmoser et al., 2026, Nat. Commun. 17, 8323) its mean error was 0.1 eV for gaps under 4.5 eV and 0.4 above. HSE06 rivals it only below 2 eV. The DFT code gives the permittivity and the levels, and our own scripts find the band edges among them.", "caveats": ["This hybrid has no fitted number, but its authors chose r²SCAN as its base by agreement with measured band gaps, and this crystal may have been among those compared."]}, "notes": ["The DFT code calculated the crystal as relaxed in r²SCAN, with no atom moved, in the dielectric-dependent hybrid DD-r²SCANH, which here is r²SCAN with 15.2% exact exchange at every range."], "caution": "Some of these results are doubtful; see the notes after them.", "values": {"band_gap_by_DD-r²SCANH_in_eV": 2.65, "excess_of_the_least_direct_gap_over_the_band_gap_by_DD-r²SCANH_in_eV": 0.22, "electronic_permittivity_by_r²SCAN": 6.56}, "structure": {"cell": {"a": 7.505, "c": 9.626}, "sites": [["Hg", "6c", 0.496, 0.504, 0], ["As", "2a", 0, 0, 0.0128], ["S", "2b", "1/3", "2/3", 0.1328], ["S", "6c", 0.1492, 0.8508, 0.3874], ["Br", "2b", "1/3", "2/3", 0.7174]], "relaxed_in": "r²SCAN", "starting_structure": "a measured one from the Crystallography Open Database"}, "notes_on_the_results": {"notes": ["That share is the inverse of the electronic permittivity, which by perturbation theory in r²SCAN is 6.56, the mean of the principal values 4.82, 7.44 and 7.44. One share is a rough description of screening that differs so much by direction.", "Band gap in DD-r²SCANH, with spin–orbit coupling: 2.65 eV, indirect, from a point near k = (0.25, 0.17, 0) to a point near k = (0, 0, 0.17). The least direct gap is 2.87 eV, at Γ. Without the coupling the band gap is 2.66 eV. Here k is in the reciprocal axes of the conventional cell."]}, "run_times": {"this_calculation": ["r²SCAN DFPT permittivity and Born charges with their ground state (18 atoms, 48 k-points, further k-points of its own for the field's response): 66 s on 16 vCPUs (AMD EPYC).", "r²SCAN-based global hybrid single point with band energies (18 atoms, 3×3×3 k-mesh, bands at 5 k-points): 2.2 min on 16 vCPUs (AMD EPYC).", "r²SCAN+SOC single point with band energies (18 atoms, 18 k-points, with a search for the band edges over many further k-points): 25 s on 16 vCPUs (Intel Xeon).", "r²SCAN-based global hybrid+SOC single point with band energies (18 atoms, 3×3×3 k-mesh, bands at 4 k-points): 9.0 min on 16 vCPUs (AMD EPYC).", "Together these used 3.4 vCPU-hours."]}}